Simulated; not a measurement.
{"material": "bilayer TcO₃F", "family": "bilayers of layered halides, oxides and other crystals", "design": {"layer": "TcO3F"}, "joint": "bilayer TcO₃F", "method": "Two layers in vacuum, at 0 K, with their atoms and lattice relaxed in r²SCAN+rVV10 (PAW, 500 eV, and 700 eV for the lattice). They are also pressed up to 1.2 Å closer and relaxed again, and the lower minimum is kept. Stiffnesses are those between the layers' centres of mass, with each plane of atoms free to move as a whole, and that for shear is the mean of two directions. The parted layers keep the joint's lattice. Where a crystal has two unlike gaps that alternate, only one is calculated. Band gaps are found on a k-mesh, where any spin–orbit shift is r²SCAN's, and any shift to HSE06 is interpolated from a mesh that may be coarser. Energies and forces have no spin–orbit coupling or dipole correction. No other stacking, magnetic order or charge-density wave is sought.", "check_against_measurements": {"summary": "The gap was compared with those of 43 bulk crystals (Crystallography Open Database), 36 of them with halogens outermost. On the 40 that gave a value it was 0.02 Å too wide on average, and 0.11 Å off in a change between two of them, against 1.0 Å for predicting none. Only three had gaps under 2 Å, which came out about 0.16 Å too narrow, and without them the error is 0.09 Å against 0.46. All but one had at most 8 atoms in a layer's cell, as only half of the list does. The comparison leaves out hydroxides, which are unchecked, and five layers with pnictogens outermost that had been compared earlier, one of which was 1.1 Å wider than its bulk crystal. The stiffnesses were compared with 13 crystals' each, nearly all from a bulk crystal's elastic constants or vibrations, which needn't be a bilayer's. A change in the shear stiffness was off by a factor of 2.3, against 2.7 for predicting none, and one in the normal stiffness by a factor of 2.6, which is no better than predicting none. Without that same pnictogen the factors are 1.5 and 1.9. The work of separation is unchecked.", "properties": {"gap between the layers": {"bar": "met", "least_change_taken_as_resolved": "0.35 Å"}}, "failed": {"normal stiffness": "an error in a change of 0.96 in the logarithm, against a bar of 0.25 and 0.88 for predicting no change"}}, "start": "The layers began as they lie in a measured crystal, of space group 14 (the Crystallography Open Database's entry 4339756; Supeł et al., Inorganic Chemistry, 2007). Their gap began at 1.09 Å. Once relaxed, they were pressed 1.2 Å closer and relaxed again, which led to the same energy, within 0.002 J/m².", "spins": "The calculation has no spin polarisation, since parallel spins didn't lower the energy of one layer, as it began, by over 5 meV a cell.", "k_mesh": [11, 6], "values": {"normal_stiffness_GPa_per_nm": 61.6, "breathing_mode_per_cm": 37.9, "breathing_mode_share_of_rigid_motion": 0.96, "shear_stiffness_GPa_per_nm": 44.6, "shear_modes_per_cm": [30.6, 33.6], "gap_between_outermost_nuclei_angstrom": 1.071, "nearest_atoms": "O–O", "nearest_distance_angstrom": 2.91, "work_of_separation_J_per_m2": 0.276, "rigid_pull_angstrom_and_J_per_m2": [[-0.359, 0.0672], [-0.179, 0.0135], [0.001, 0.0], [0.181, 0.0092], [0.361, 0.0303], [0.541, 0.0567], [0.721, 0.0842], [0.901, 0.1105], [1.081, 0.1343]], "one_layer_as_it_lies_in_the_joint": {"method": "HSE06 plus r²SCAN's spin–orbit shift", "band_gap_eV": 4.05}, "bilayer": {"method": "HSE06 plus r²SCAN's spin–orbit shift", "band_gap_eV": 3.97}}, "structure_before_relaxing": {"lattice_angstrom": [[5.069, 0.0, 0.0], [0.0, 9.305, 0.0], [0.0, 0.0, 25.92]], "symbols": ["Tc", "Tc", "O", "Tc", "F", "F", "O", "O", "O", "O", "Tc", "O", "O", "O", "F", "O", "O", "F", "O", "O", "Tc", "Tc", "O", "Tc", "F", "F", "O", "O", "O", "O", "Tc", "O", "O", "O", "F", "O", "O", "F", "O", "O"], "positions_angstrom": [[4.664, 3.312, 9.131], [0.405, 5.993, 11.109], [0.471, 2.738, 7.827], [2.13, 1.34, 11.109], [4.373, 4.28, 11.009], [0.696, 5.025, 9.23], [1.425, 2.748, 10.373], [3.959, 1.905, 9.867], [3.345, 4.09, 8.451], [4.598, 6.567, 12.413], [2.939, 7.965, 9.131], [1.11, 7.4, 10.373], [1.724, 5.215, 11.789], [3.644, 6.557, 9.867], [1.838, 0.373, 9.23], [3.006, 1.914, 12.413], [0.81, 0.563, 11.789], [3.231, 8.932, 11.009], [2.063, 7.391, 7.827], [4.259, 8.742, 8.451], [4.664, 3.631, 14.811], [0.405, 6.312, 16.789], [0.471, 3.057, 13.507], [2.13, 1.659, 16.789], [4.373, 4.598, 16.69], [0.696, 5.344, 14.911], [1.425, 3.067, 16.053], [3.959, 2.223, 15.547], [3.345, 4.408, 14.131], [4.598, 6.885, 18.093], [2.939, 8.283, 14.811], [1.11, 7.719, 16.053], [1.724, 5.534, 17.469], [3.644, 6.876, 15.547], [1.838, 0.691, 14.911], [3.006, 2.233, 18.093], [0.81, 0.881, 17.469], [3.231, 9.251, 16.69], [2.063, 7.709, 13.507], [4.259, 9.061, 14.131]], "layer": [0, 0, 0, 0, 0, 0, 0, 0, 0, 0, 0, 0, 0, 0, 0, 0, 0, 0, 0, 0, 1, 1, 1, 1, 1, 1, 1, 1, 1, 1, 1, 1, 1, 1, 1, 1, 1, 1, 1, 1]}, "structure": {"lattice_angstrom": [[4.9626, 0.0, 0.0], [0.0, 9.1428, 0.0], [0.0, 0.0, 25.92]], "symbols": ["Tc", "Tc", "O", "Tc", "F", "F", "O", "O", "O", "O", "Tc", "O", "O", "O", "F", "O", "O", "F", "O", "O", "Tc", "Tc", "O", "Tc", "F", "F", "O", "O", "O", "O", "Tc", "O", "O", "O", "F", "O", "O", "F", "O", "O"], "positions_angstrom": [[4.614, 3.172, 9.062], [0.355, 5.874, 11.123], [0.498, 2.559, 7.769], [2.126, 1.303, 11.123], [4.261, 4.17, 10.985], [0.702, 4.881, 9.207], [1.435, 2.676, 10.337], [3.915, 1.806, 9.853], [3.302, 3.954, 8.398], [4.468, 6.473, 12.424], [2.83, 7.744, 9.062], [1.047, 7.247, 10.337], [1.671, 5.096, 11.779], [3.529, 6.377, 9.853], [1.78, 0.31, 9.207], [2.976, 1.901, 12.424], [0.81, 0.524, 11.779], [3.183, 8.741, 10.985], [1.983, 7.13, 7.769], [4.142, 8.526, 8.398], [4.607, 3.582, 14.796], [0.348, 6.284, 16.857], [0.495, 2.983, 13.495], [2.133, 1.712, 16.857], [4.261, 4.575, 16.712], [0.702, 5.286, 14.934], [1.433, 3.078, 16.066], [3.916, 2.209, 15.582], [3.291, 4.36, 14.14], [4.464, 6.897, 18.15], [2.836, 8.153, 14.796], [1.048, 7.65, 16.066], [1.661, 5.501, 17.521], [3.528, 6.78, 15.582], [1.78, 0.715, 14.934], [2.979, 2.326, 18.15], [0.82, 0.93, 17.521], [3.183, 9.146, 16.712], [1.986, 7.555, 13.495], [4.153, 8.932, 14.14]], "layer": [0, 0, 0, 0, 0, 0, 0, 0, 0, 0, 0, 0, 0, 0, 0, 0, 0, 0, 0, 0, 1, 1, 1, 1, 1, 1, 1, 1, 1, 1, 1, 1, 1, 1, 1, 1, 1, 1, 1, 1]}, "run_times": ["r²SCAN+rVV10 single points, 2 runs (20 atoms): 28 to 40 s each on 16 vCPUs (AMD EPYC, Intel Xeon).", "r²SCAN+rVV10 relaxation of the lattice in the DFT code, 2 runs (40 atoms): 999 to 2,293 s each on 16 vCPUs (AMD EPYC, Intel Xeon).", "r²SCAN+rVV10 relaxation, 3 runs (20 to 40 atoms): 109 to 476 s each on 16 vCPUs (AMD EPYC).", "r²SCAN+rVV10 single points, 28 runs (40 atoms): 124 to 1,141 s each on 16 vCPUs (AMD EPYC, Intel Xeon).", "r²SCAN+rVV10 band edges, 4 runs (20 to 40 atoms): 18 to 120 s each on 16 vCPUs (AMD EPYC, Intel Xeon).", "r²SCAN spin–orbit band edges, 2 runs (20 to 40 atoms): 116 to 534 s each on 60 vCPUs (AMD EPYC).", "HSE06 band edges, 2 runs (20 to 40 atoms): 451 to 972 s each on 16 vCPUs (AMD EPYC)."]}